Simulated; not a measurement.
{"series": "Guests making the same hops into vacancies of amorphous Ru₄₆W₂₈N₂₆, in which only the guest changes", "guest": "Ta", "host": "amorphous Ru₄₆W₂₈N₂₆", "what": "One Ta atom on a site of Ru or W, hopping into a vacancy of that site's element beside it. A real glass needn't diffuse by vacancies, which can close up, above all when it's warm.", "method": "Plane-wave PAW DFT in our DFT code, in neutral cells at the host's own lattice, with a Gaussian smearing of 0.1 eV and no vibrational terms. r²SCAN relaxed the atoms to about 0.025 eV/Å, and ran climbing-image elastic bands to 0.06, at the one k-point (¼, ¼, ¼) and without the program's default test that a top has only one unstable direction. Its energies are single points with a search for lower electronic states, on a shifted 2×2×2 mesh, with a smooth cutoff centred on 510 eV, and are extrapolated to no smearing. PBEsol and RPBE have the same structures, scaled to the host's volume in that functional, with no relaxation or search of their own, so a very low barrier can come out negative. They start from r²SCAN's state, or for a foreign guest from V to Ni afresh, with a moment on it.", "search": "The learned potential PET-MAD-S 1.6 tried 24 random vacancies, each with up to three of its nearest like atoms. 22 stayed open at both ends of a hop with a barrier, and each took its easiest such hop. r²SCAN ran 12 of them for the host's own atom, and these are among those that it confirmed. So they aren't a fair sample of all its sites, and probably favour that atom over a guest. A guest starts from that atom's band. The potential also relaxed three bowed paths for it, and r²SCAN ran the lowest that went another way, if that was about as low. Other neighbours' hops, and the vacancy's way back round the guest, weren't tried.", "definitions": "The substitution energy is that of exchanging a host atom for the guest, with both elements as reservoirs. It and the binding count from any lower state to which the host relaxed once its atom was put back (host_settled_by_eV). A vacancy's formation energy is against its own element too. The binding is positive where the guest makes the vacancy cheaper to form. The barrier is the path's top over its start. The activation over the host's own atom is the guest's barrier, less that atom's on the same hop and less the binding. An element's reference is its crystal, relaxed in each functional: body-centred cubic Ta; hexagonal close-packed Ru; body-centred cubic W. A rate is (kT/h) exp(−barrier/kT), with that prefactor assumed, for a guest that is already at the start. It ignores the hop back, and so is no rate of diffusion. Neighbours lie within 0.45 Å of the sum of the two covalent radii. Charges and volumes are Bader's, and are null where the program warned of unstable basins at or beside the guest, and for Be, whose charges proved erratic. Moments are Hirshfeld's, and in a host that is otherwise no magnet a small one on the cell alone may be an artefact. atoms_near lists those within 3.6 Å of the guest, by their x, y and z from it in Å. band is at the one k-point, and gives each image's distance of the guest from its start in Å, and its energy in eV. Of the other bands, an unfinished one was usually stopped as too high, so its top is no saddle, and one to no well ends under 0.05 eV below its top. band's_warnings are the program's own codes. estimated_change_at_a_relaxed_volume_eV comes from the pressures and the bulk modulus, and isn't included in any value.", "lab_check": "This sort of host hasn't been checked. In metallic glasses, changes between guests in the main method's mean activation over the host's own atom missed those in measured activation energies of diffusion by 105% of their size.", "known_errors": "Sites differ, and one guest's barriers in one host scatter by a median 60% of their mean. A missed path leaves a barrier too high. Twice as many bowed paths from another seed moved 48 barriers by a mean of 0.000 eV (0.0% of their mean size). Going from the one k-point to the mesh moved 1309 barriers of voids and vacancies by a mean of 0.05 eV (5% of their mean size), and a 3×3×3 mesh then moved 16 voids' barriers by a mean of 0.02 eV (1% of their mean size). VASP's r²SCAN, on the same structures, differed from 23 barriers by a mean of 0.005 eV (0.5% of their mean size). The test of a top's order left 13 voids' barriers unchanged, 12 of them in metallic glasses. Three more, in trial cells of nitrides, gave no comparison, as the repeat found a lower start. No larger cell was tried.", "the_host": {"cells": "3 periodic cells with no surface, chosen from four or five for a low energy and no strong Bragg peak, though so small a cell can be partly ordered or demixed. Learned potentials quenched them from the melt (NEP89, under 1 GPa, at about 9 and 30 K/ps; PET-MAD-S 1.6 at about 200 K/ps), with springs to keep hot anions from pairing. The learned PET-MAD-S 1.6 annealed each briefly and kept whichever of 400 or more local disturbances, swaps of unlike atoms among them, lowered it, and r²SCAN relaxed it to about zero stress. Such a glass can still settle further, and a deposited film can be more porous, less pure or crystalline.", "atoms_in_a_cell": {"N": 28, "Ru": 50, "W": 30}, "in_r²SCAN_without_spin": {"density_g_cm3": 13.04, "one_cell's_rough_bulk_modulus_GPa": 260, "states_at_the_Fermi_level_per_eV_and_atom": 0.58, "mean_Bader_charges_e": {"N": -1.32, "Ru": -0.07, "W": 1.34}}}, "over_the_hops": {"on_Ru_sites": {"substitution_energy_eV": {"count": 2, "mean": {"r²SCAN": -1.44, "PBEsol": -1.37, "RPBE": -1.35}, "r²SCAN's_range": [-1.93, -0.95], "methods'_agreement_beyond_0.05_eV": {"on_each_member's_sign": {"agree": 2, "disagree": 0}, "on_each_pair's_order": {"agree": 1, "disagree": 0}}}, "binding_to_the_vacancy_eV": {"count": 1, "mean": {"r²SCAN": 0.25, "PBEsol": 0.31, "RPBE": 0.21}, "methods'_agreement_beyond_0.05_eV": {"on_each_member's_sign": {"agree": 1, "disagree": 0}}}, "barrier_eV": {"count": 2, "mean": {"r²SCAN": 0.84, "PBEsol": 0.77, "RPBE": 0.8}, "r²SCAN's_range": [0.37, 1.32], "r²SCAN's_standard_error": 0.48, "methods'_agreement_beyond_0.05_eV": {"on_each_member's_sign": {"agree": 2, "disagree": 0}, "on_each_pair's_order": {"agree": 1, "disagree": 0}}}, "activation_over_the_host's_own_atom_eV": {"count": 1, "mean": {"r²SCAN": -1.07, "PBEsol": -1.13, "RPBE": -1.04}, "methods'_agreement_beyond_0.05_eV": {"on_each_member's_sign": {"agree": 1, "disagree": 0}}}}, "on_W_sites": {"substitution_energy_eV": {"count": 2, "mean": {"r²SCAN": -1.4, "PBEsol": -1.23, "RPBE": -1.25}, "r²SCAN's_range": [-1.58, -1.21], "r²SCAN's_standard_error": 0.18, "methods'_agreement_beyond_0.05_eV": {"on_each_member's_sign": {"agree": 2, "disagree": 0}, "on_each_pair's_order": {"agree": 1, "disagree": 0}}}, "binding_to_the_vacancy_eV": {"count": 2, "mean": {"r²SCAN": -0.12, "PBEsol": -0.13, "RPBE": -0.11}, "r²SCAN's_range": [-0.12, -0.12], "r²SCAN's_standard_error": 0.0, "methods'_agreement_beyond_0.05_eV": {"on_each_member's_sign": {"agree": 2, "disagree": 0}, "on_each_pair's_order": {"agree": 0, "disagree": 0, "too_close_to_tell": 1}}}, "barrier_eV": {"count": 2, "mean": {"r²SCAN": 1.09, "PBEsol": 1.09, "RPBE": 1.12}, "r²SCAN's_range": [0.87, 1.31], "r²SCAN's_standard_error": 0.22, "methods'_agreement_beyond_0.05_eV": {"on_each_member's_sign": {"agree": 2, "disagree": 0}, "on_each_pair's_order": {"agree": 1, "disagree": 0}}}, "activation_over_the_host's_own_atom_eV": {"count": 2, "mean": {"r²SCAN": -0.09, "PBEsol": -0.07, "RPBE": -0.07}, "r²SCAN's_range": [-0.17, -0.01], "r²SCAN's_standard_error": 0.08, "methods'_agreement_beyond_0.05_eV": {"on_each_member's_sign": {"agree": 1, "disagree": 0, "too_close_to_tell": 1}, "on_each_pair's_order": {"agree": 1, "disagree": 0}}}}}, "hops": [{"hop": 1, "cell": 1, "between_sites_of": "W", "barrier_eV": {"r²SCAN": 0.87, "PBEsol": 0.78, "RPBE": 0.97}, "end_over_start_eV": {"r²SCAN": 0.05, "PBEsol": -0.09, "RPBE": 0.44}, "substitution_energy_eV": {"r²SCAN": -1.21, "PBEsol": -1.04, "RPBE": -1.07}, "binding_to_the_vacancy_eV": {"r²SCAN": -0.12, "PBEsol": -0.07, "RPBE": -0.11}, "activation_over_the_host's_own_atom_eV": {"r²SCAN": -0.17, "PBEsol": -0.17, "RPBE": -0.16}, "barrier_of_the_host's_own_atom_eV": {"r²SCAN": 1.16, "PBEsol": 1.02, "RPBE": 1.23}, "vacancy's_formation_energy_with_no_guest_eV": {"PBEsol": 1.94, "RPBE": 1.07}, "log10_of_the_hop's_rate_per_s": {"100 °C": {"r²SCAN": 1.1, "PBEsol": 2.3, "RPBE": -0.2, "spread": 2.5}, "400 °C": {"r²SCAN": 6.6, "PBEsol": 7.3, "RPBE": 5.9, "spread": 1.4}}, "in_r²SCAN": {"with_no_vacancy": {"distance_from_the_site_Å": 0.1, "neighbours": {"N": {"count": 2, "shortest_Å": 2.01, "mean_Å": 2.04}, "Ru": {"count": 10, "shortest_Å": 2.66, "mean_Å": 3.04}, "W": {"count": 4, "shortest_Å": 2.86, "mean_Å": 3.25}}, "charge_e": 1.73, "volume_Å³": 12.6, "moment_μB": 0.0}, "at_the_start": {"neighbours": {"N": {"count": 2, "shortest_Å": 1.96, "mean_Å": 1.98}, "Ru": {"count": 7, "shortest_Å": 2.65, "mean_Å": 2.89}, "W": {"count": 3, "shortest_Å": 2.8, "mean_Å": 3.06}}, "charge_e": 1.7, "volume_Å³": 13.3, "moment_μB": 0.0, "atoms_near": "N 1.77 -0.77 -0.36; N 0.67 1.79 0.59; Ru 0.82 -2.35 -0.92; Ru -1.70 -2.13 -0.16; W -1.24 2.17 1.27; Ru -2.77 0.22 -0.41; Ru -1.26 1.77 -1.98; Ru -2.02 -0.44 2.18; Ru -0.16 -2.03 2.21; W -0.90 -0.90 -2.73; Ru 2.38 -1.47 1.34; W 0.89 3.13 -0.85; N 0.67 -1.97 -2.84"}, "at_the_top": {"neighbours": {"N": {"count": 3, "shortest_Å": 1.96, "mean_Å": 2.16}, "Ru": {"count": 6, "shortest_Å": 2.73, "mean_Å": 3.03}, "W": {"count": 3, "shortest_Å": 2.83, "mean_Å": 2.93}}, "charge_e": 1.82, "volume_Å³": 13.0, "moment_μB": 0.0}, "moving_most_across_the_top": "the guest", "at_the_end": {"neighbours": {"N": {"count": 5, "shortest_Å": 1.94, "mean_Å": 2.13}, "Ru": {"count": 2, "shortest_Å": 2.85, "mean_Å": 2.94}, "W": {"count": 5, "shortest_Å": 2.79, "mean_Å": 3.16}}, "charge_e": 2.14, "volume_Å³": 12.4, "moment_μB": 0.0}, "jump_Å": 2.66, "neighbours_left_behind": 7, "other_atoms_that_moved_over_1_Å": [], "band": [[0.0, 0.0], [0.1, 0.26], [0.6, 0.82], [1.2, 0.65], [1.6, 0.58], [1.8, 0.36], [2.1, 0.18], [2.3, 0.13], [2.7, 0.17], [2.7, 0.03]], "moved_with_spin": false, "rise_in_the_cell's_pressure_from_start_to_top_GPa": -0.79, "estimated_change_at_a_relaxed_volume_eV": {"barrier": -0.01}}}, {"hop": 2, "cell": 1, "between_sites_of": "W", "barrier_eV": {"r²SCAN": 1.31, "PBEsol": 1.4, "RPBE": 1.28}, "end_over_start_eV": {"r²SCAN": -0.68, "PBEsol": -0.53, "RPBE": -0.46}, "substitution_energy_eV": {"r²SCAN": -1.58, "PBEsol": -1.42, "RPBE": -1.43}, "binding_to_the_vacancy_eV": {"r²SCAN": -0.12, "PBEsol": -0.19, "RPBE": -0.12}, "activation_over_the_host's_own_atom_eV": {"r²SCAN": -0.01, "PBEsol": 0.03, "RPBE": 0.01}, "barrier_of_the_host's_own_atom_eV": {"r²SCAN": 1.44, "RPBE": 1.39}, "log10_of_the_hop's_rate_per_s": {"100 °C": {"r²SCAN": -4.7, "PBEsol": -6.0, "RPBE": -4.3, "spread": 1.7}, "400 °C": {"r²SCAN": 3.4, "PBEsol": 2.7, "RPBE": 3.6, "spread": 0.9}}, "in_r²SCAN": {"with_no_vacancy": {"distance_from_the_site_Å": 0.0, "neighbours": {"N": {"count": 3, "shortest_Å": 2.07, "mean_Å": 2.13}, "Ru": {"count": 9, "shortest_Å": 2.67, "mean_Å": 3.0}, "W": {"count": 5, "shortest_Å": 2.95, "mean_Å": 3.16}}, "charge_e": 1.85, "volume_Å³": 11.5, "moment_μB": 0.0}, "at_the_start": {"neighbours": {"N": {"count": 3, "shortest_Å": 1.95, "mean_Å": 2.01}, "Ru": {"count": 8, "shortest_Å": 2.73, "mean_Å": 3.01}, "W": {"count": 3, "shortest_Å": 3.04, "mean_Å": 3.11}}, "charge_e": 2.05, "volume_Å³": 11.6, "moment_μB": 0.0}, "at_the_top": {"neighbours": {"N": {"count": 3, "shortest_Å": 1.89, "mean_Å": 1.94}, "Ru": {"count": 6, "shortest_Å": 2.85, "mean_Å": 3.11}, "W": {"count": 3, "shortest_Å": 3.2, "mean_Å": 3.22}}, "charge_e": 2.09, "volume_Å³": 13.4, "moment_μB": 0.0}, "moving_most_across_the_top": "the guest", "at_the_end": {"neighbours": {"N": {"count": 4, "shortest_Å": 1.99, "mean_Å": 2.05}, "Ru": {"count": 5, "shortest_Å": 2.61, "mean_Å": 3.01}, "W": {"count": 4, "shortest_Å": 3.09, "mean_Å": 3.36}}, "charge_e": 2.25, "volume_Å³": 11.0, "moment_μB": 0.0}, "jump_Å": 2.39, "neighbours_left_behind": 9, "other_atoms_that_moved_over_1_Å": [], "band": [[0.0, 0.0], [0.2, 0.2], [0.6, 0.94], [1.0, 1.34], [1.3, 1.05], [1.7, 0.25], [2.0, -0.43], [2.1, -0.62], [2.2, -0.63], [2.4, -0.73], [2.4, -0.76]], "moved_with_spin": false, "rise_in_the_cell's_pressure_from_start_to_top_GPa": 0.68, "estimated_change_at_a_relaxed_volume_eV": {"barrier": 0.0}}}, {"hop": 3, "cell": 2, "between_sites_of": "Ru", "barrier_eV": {"r²SCAN": 0.37, "PBEsol": 0.3, "RPBE": 0.43}, "end_over_start_eV": {"r²SCAN": -0.19, "PBEsol": -0.23, "RPBE": 0.02}, "substitution_energy_eV": {"r²SCAN": -0.95, "PBEsol": -0.86, "RPBE": -0.9}, "binding_to_the_vacancy_eV": {"r²SCAN": 0.25, "PBEsol": 0.31, "RPBE": 0.21}, "activation_over_the_host's_own_atom_eV": {"r²SCAN": -1.07, "PBEsol": -1.13, "RPBE": -1.04}, "barrier_of_the_host's_own_atom_eV": {"r²SCAN": 1.18, "PBEsol": 1.12, "RPBE": 1.26}, "vacancy's_formation_energy_with_no_guest_eV": {"r²SCAN": 0.17, "PBEsol": 0.48, "RPBE": 0.08}, "log10_of_the_hop's_rate_per_s": {"100 °C": {"r²SCAN": 8.0, "PBEsol": 8.8, "RPBE": 7.0, "spread": 1.8}, "400 °C": {"r²SCAN": 10.4, "PBEsol": 10.9, "RPBE": 9.9, "spread": 1.0}}, "in_r²SCAN": {"with_no_vacancy": {"distance_from_the_site_Å": 0.2, "neighbours": {"N": {"count": 1, "shortest_Å": 2.02, "mean_Å": 2.02}, "Ru": {"count": 10, "shortest_Å": 2.57, "mean_Å": 2.97}, "W": {"count": 4, "shortest_Å": 2.84, "mean_Å": 3.08}}, "charge_e": 1.48, "volume_Å³": 12.5, "moment_μB": 0.0}, "at_the_start": {"neighbours": {"N": {"count": 1, "shortest_Å": 1.98, "mean_Å": 1.98}, "Ru": {"count": 9, "shortest_Å": 2.6, "mean_Å": 2.98}, "W": {"count": 5, "shortest_Å": 2.8, "mean_Å": 3.21}}, "charge_e": 1.5, "volume_Å³": 13.8, "moment_μB": 0.0, "atoms_near": "N -1.77 -0.33 -0.82; Ru 2.24 -1.31 0.22; Ru -1.85 1.74 -0.91; W 2.17 1.45 1.03; Ru 0.08 -2.70 0.75; Ru -1.97 1.22 1.64; Ru 2.23 0.41 -1.77; Ru -0.11 2.85 0.75; Ru 0.32 1.22 2.76; W 0.57 -1.33 2.68; W -2.30 -1.83 1.36; W 0.50 2.73 -1.77; Ru 1.18 -2.70 -1.74; N 2.47 2.23 -0.94"}, "at_the_top": {"neighbours": {"N": {"count": 2, "shortest_Å": 1.96, "mean_Å": 2.39}, "Ru": {"count": 6, "shortest_Å": 2.5, "mean_Å": 2.87}, "W": {"count": 6, "shortest_Å": 3.13, "mean_Å": 3.38}}, "volume_Å³": 14.6, "moment_μB": 0.0}, "moving_most_across_the_top": "the guest", "at_the_end": {"neighbours": {"N": {"count": 3, "shortest_Å": 2.03, "mean_Å": 2.2}, "Ru": {"count": 7, "shortest_Å": 2.67, "mean_Å": 2.98}, "W": {"count": 4, "shortest_Å": 2.99, "mean_Å": 3.18}}, "charge_e": 1.78, "volume_Å³": 13.0, "moment_μB": 0.0}, "jump_Å": 1.77, "neighbours_left_behind": 6, "other_atoms_that_moved_over_1_Å": [], "band": [[0.0, 0.0], [0.2, 0.1], [0.6, 0.39], [0.9], [1.3, 0.32], [1.6, 0.11], [1.8, -0.02]], "moved_with_spin": false, "rise_in_the_cell's_pressure_from_start_to_top_GPa": -0.64, "estimated_change_at_a_relaxed_volume_eV": {"barrier": -0.01}}}, {"hop": 4, "cell": 3, "between_sites_of": "Ru", "no_binding": "Beside the vacancy the guest led to an arrangement that is lower for the host's own atom too, and that gain would count as binding.", "doubts": ["Some of these results are doubtful; see the notes after them."], "barrier_eV": {"r²SCAN": 1.32, "PBEsol": 1.25, "RPBE": 1.17}, "end_over_start_eV": {"r²SCAN": 0.05, "PBEsol": 0.08, "RPBE": -0.06}, "substitution_energy_eV": {"r²SCAN": -1.93, "PBEsol": -1.87, "RPBE": -1.8}, "barrier_of_the_host's_own_atom_eV": {"r²SCAN": 0.61, "PBEsol": 0.64, "RPBE": 0.46}, "log10_of_the_hop's_rate_per_s": {"100 °C": {"r²SCAN": -4.9, "PBEsol": -4.0, "RPBE": -2.9, "spread": 2.0}, "400 °C": {"r²SCAN": 3.3, "PBEsol": 3.8, "RPBE": 4.4, "spread": 1.1}}, "in_r²SCAN": {"with_no_vacancy": {"distance_from_the_site_Å": 0.2, "neighbours": {"N": {"count": 2, "shortest_Å": 2.03, "mean_Å": 2.16}, "Ru": {"count": 6, "shortest_Å": 2.56, "mean_Å": 2.8}, "W": {"count": 5, "shortest_Å": 2.82, "mean_Å": 3.05}}, "charge_e": 1.57, "volume_Å³": 12.3, "moment_μB": 0.0}, "at_the_start": {"neighbours": {"N": {"count": 3, "shortest_Å": 2.07, "mean_Å": 2.15}, "Ru": {"count": 6, "shortest_Å": 2.48, "mean_Å": 3.01}, "W": {"count": 5, "shortest_Å": 2.81, "mean_Å": 3.08}}, "charge_e": 1.76, "volume_Å³": 12.5, "moment_μB": 0.0}, "at_the_top": {"neighbours": {"N": {"count": 2, "shortest_Å": 2.11, "mean_Å": 2.13}, "Ru": {"count": 6, "shortest_Å": 2.42, "mean_Å": 3.03}, "W": {"count": 6, "shortest_Å": 2.83, "mean_Å": 3.2}}, "charge_e": 1.62, "volume_Å³": 13.9, "moment_μB": 0.0}, "moving_most_across_the_top": "the guest", "at_the_end": {"neighbours": {"N": {"count": 1, "shortest_Å": 2.12, "mean_Å": 2.12}, "Ru": {"count": 6, "shortest_Å": 2.57, "mean_Å": 2.71}, "W": {"count": 6, "shortest_Å": 2.89, "mean_Å": 3.14}}, "charge_e": 1.44, "volume_Å³": 13.3, "moment_μB": 0.0}, "jump_Å": 2.12, "neighbours_left_behind": 7, "other_atoms_that_moved_over_1_Å": [], "band": [[0.0, 0.0], [0.3, 0.45], [0.8, 1.23], [1.4, 0.8], [1.8, 0.29], [2.1, -0.08], [2.1, 0.02]], "band's_warnings": ["neb_end_point"], "moved_with_spin": false, "rise_in_the_cell's_pressure_from_start_to_top_GPa": 0.13, "estimated_change_at_a_relaxed_volume_eV": {"barrier": 0.0}}, "notes_on_the_results": {"doubts": ["At the start, a host atom lies over 1 Å from its place in the hop of the host's own atom.", "At the end, a host atom lies over 1 Å from its place in the hop of the host's own atom."]}}], "run_times": ["r²SCAN relaxations and elastic bands in our DFT code, for a hop into a vacancy, 3 runs (107 atoms): 35 to 79 s each on one H200.", "searches for lower electronic states, and single points in r²SCAN, PBEsol and RPBE, in our DFT code, 6 runs (107 to 108 atoms): 39 to 167 s each on one H200.", "a search for paths on the learned potential PET-MAD-S 1.6, 4 runs (107 atoms): 544 to 866 s each on 4 vCPUs (AMD EPYC).", "r²SCAN relaxations and elastic bands in our DFT code, for a hop into a vacancy, 5 runs (107 atoms): 34 to 52 s each on one H100.", "searches for lower electronic states, and single points in r²SCAN, PBEsol and RPBE, in our DFT code, 9 runs (107 to 108 atoms): 39 to 118 s each on one H100.", "r²SCAN relaxations in our DFT code, of a guest on the host's site, 4 runs (108 atoms): 186 to 273 s each on 8 vCPUs (AMD EPYC 9755).", "r²SCAN relaxation of an element's crystal in our DFT code, 3 runs (1 to 2 atoms): 9 to 12 s each on 8 vCPUs (AMD EPYC).", "PBEsol relaxation of an element's crystal in our DFT code, 3 runs (1 to 2 atoms): 7 to 9 s each on 8 vCPUs (AMD EPYC).", "RPBE relaxation of an element's crystal in our DFT code, 3 runs (1 to 2 atoms): 8 to 9 s each on 8 vCPUs (AMD EPYC)."]}